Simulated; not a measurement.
{"formula": "Sc2NiPtSb2", "space_group": "Pm", "property": "Mössbauer parameters", "of": {"nucleus": "121Sb"}, "method": {"name": "r²SCAN", "program": "dft", "known_error": "In our tests its isomer shifts missed 16 measured ones by 0.5 mm/s on average, and its quadrupole couplings missed 83 measured ones of various elements, three of them Sb's, by 10% in the median."}, "notes": ["The parameters are for atoms at rest. Velocities are for the γ ray of 37.13 keV. The coupling is eQVzz, for the ground level's tabulated quadrupole moment Q of −543 mb (Stone, IAEA, INDC(NDS)-0833, 2021). A site's number counts its element's sites in the structure's order.", "The isomer shift is against InSb, from the density at the nucleus by a straight line that is fitted to the measured shifts of 16 sites. In our tests that line put InSb itself at +0.47 mm/s, and not at zero. How well it ranks similar crystals hasn't been tested.", "Spin–orbit coupling is left out, which can move the gradients at and beside Pt and Sb. In our tests it moved some heavy elements' by next to nothing, and Bi's in Bi₂Se₃ by over half.", "Where the asymmetry is near 1, the signs and Vzz's axis say little.", "The remaining notes are on the crystal's structure and ground state.", "The ground state's band edges weren't searched for again with spin–orbit coupling, so its gap with that may be too wide. The ground state's two gaps alone don't show whether spin–orbit coupling has inverted the bands.", "With spin–orbit coupling a gap in r²SCAN is usually too narrow, unless the bands are inverted, so it needn't be nearer the real one than the gap without."], "caution": "The crystal's structure or ground state is in some doubt; see the notes after the results.", "values": {"sites": {"Sb1": {"isomer_shift_mm_per_s": 2.21, "quadrupole_coupling_mm_per_s": 0.87, "Vzz_1e21_V_per_m2": -1.99, "asymmetry": 0.08, "Vzz_axis": "towards a neighbouring Ni"}, "Sb2": {"isomer_shift_mm_per_s": 2.33, "quadrupole_coupling_mm_per_s": -1.41, "Vzz_1e21_V_per_m2": 3.22, "asymmetry": 0.33, "Vzz_axis": "towards a neighbouring Pt"}, "Sb3": {"isomer_shift_mm_per_s": 2.28, "quadrupole_coupling_mm_per_s": 2.18, "Vzz_1e21_V_per_m2": -4.96, "asymmetry": 0.64, "Vzz_axis": "at 24° to its shortest bond (to Ni)"}, "Sb4": {"isomer_shift_mm_per_s": 2.27, "quadrupole_coupling_mm_per_s": 1.53, "Vzz_1e21_V_per_m2": -3.48, "asymmetry": 0.92, "Vzz_axis": "at 26° to its shortest bond (to Ni)"}, "Sb5": {"isomer_shift_mm_per_s": 2.33, "quadrupole_coupling_mm_per_s": -1.9, "Vzz_1e21_V_per_m2": 4.33, "asymmetry": 0.59, "Vzz_axis": "towards a neighbouring Pt"}, "Sb6": {"isomer_shift_mm_per_s": 2.28, "quadrupole_coupling_mm_per_s": 1.56, "Vzz_1e21_V_per_m2": -3.55, "asymmetry": 0.63, "Vzz_axis": "along b"}, "Sb7": {"isomer_shift_mm_per_s": 2.16, "quadrupole_coupling_mm_per_s": -0.67, "Vzz_1e21_V_per_m2": 1.54, "asymmetry": 0.26, "Vzz_axis": "towards a neighbouring Pt"}, "Sb8": {"isomer_shift_mm_per_s": 2.32, "quadrupole_coupling_mm_per_s": -1.83, "Vzz_1e21_V_per_m2": 4.18, "asymmetry": 0.1, "Vzz_axis": "towards a neighbouring Pt"}}, "mean_isomer_shift_mm_per_s": 2.27}, "structure": {"cell": {"a": 7.633, "b": 4.397, "c": 14.588, "beta": 99.86}, "sites": [["Sc", "1a", 0, 0, 0], ["Sc", "1a", 0.2443, 0, 0.7513], ["Sc", "1a", 0.4929, 0, 0.5023], ["Sc", "1a", 0.7465, 0, 0.2438], ["Sc", "1b", 0.0025, 0.5, 0.5029], ["Sc", "1b", 0.2449, 0.5, 0.2439], ["Sc", "1b", 0.4996, 0.5, 0.0026], ["Sc", "1b", 0.7553, 0.5, 0.7542], ["Ni", "1a", 0.1847, 0, 0.5648], ["Ni", "1a", 0.6867, 0, 0.0607], ["Ni", "1a", 0.9383, 0, 0.8153], ["Ni", "1b", 0.185, 0.5, 0.0603], ["Pt", "1a", 0.4335, 0, 0.3103], ["Pt", "1b", 0.4366, 0.5, 0.8144], ["Pt", "1b", 0.6861, 0.5, 0.565], ["Pt", "1b", 0.9352, 0.5, 0.3108], ["Sb", "1a", 0.1237, 0, 0.3805], ["Sb", "1a", 0.3706, 0, 0.1178], ["Sb", "1a", 0.6349, 0, 0.8791], ["Sb", "1a", 0.8836, 0, 0.6309], ["Sb", "1b", 0.1168, 0.5, 0.878], ["Sb", "1b", 0.3633, 0.5, 0.6241], ["Sb", "1b", 0.6228, 0.5, 0.375], ["Sb", "1b", 0.8721, 0.5, 0.1182]], "relaxed_in": "r²SCAN", "starting_structure": "a calculated one from the Open Quantum Materials Database"}, "ground_state": {"method": "r²SCAN", "program": "dft", "energy_above_hull_meV_per_atom": 14, "magnetic_order": "none"}, "notes_on_the_results": {"notes": ["By Löwdin's projections, Sb3's valence shell holds 1.58 s and 3.90 p electrons, of which the p orbital along the axis of Vzz holds 1.33 electrons, and the two across it 1.29 each on average; Sb5's valence shell holds 1.58 s and 3.95 p electrons, of which the p orbital along the axis of Vzz holds 1.29 electrons, and the two across it 1.33 each on average; Sb8's valence shell holds 1.58 s and 3.96 p electrons, of which the p orbital along the axis of Vzz holds 1.29 electrons, and the two across it 1.33 each on average. These counts move charge from anions to cations, so they compare only between sites with like neighbours, and to about 0.03 electron. In our tests an imbalance of under 0.2 electron followed the gradient poorly. In a few test crystals an s electron was worth about −19 mm/s of shift, and a p electron +1.", "The remaining notes are on the crystal's structure and ground state.", "Without spin–orbit coupling, a narrow gap in r²SCAN of a compound of Sb, Te, Hg or Tl can be too wide as well as too narrow."]}, "run_times": {"this_property": ["r²SCAN single point with electric field gradients (24 atoms, 84 k-points): 45 s on 16 vCPUs (AMD EPYC).", "r²SCAN single point (24 atoms, 84 k-points): 53 s on 16 vCPUs (AMD EPYC).", "Together these used 26 vCPU-minutes."]}}